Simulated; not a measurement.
{"formula": "BaPtIn2Ge", "space_group": "I4mm", "property": "relaxed structure and formation energy", "method": {"name": "r²SCAN", "program": "dft", "known_error": "On alloys and other crystals with few anions or none in our tests, it missed measured formation enthalpies by 0.05 eV per atom and volumes by 1.5% on average. Its competing phases and elements may have used one too. Put on one zero, their energies agreed within 0.13 meV per atom in nine of ten, but about one magnetic run in fifty ended in another state."}, "notes": ["A learned potential took the relaxation's first steps, and DFT finished it. No distortion of lower symmetry was looked for, except any that an order of spins or orbitals brings, so the crystal may be unstable against one.", "The values with spin–orbit coupling rest on a further run, with no atom moved. All the others leave it out.", "The hull is built from a list of measured and predicted phases of these elements, in the same method. Most of those were relaxed by a learned potential and then loosely by DFT, which in a few left the potential's cell as it was.", "In our tests the cohesive energies of 22 transition metals missed by 0.4 eV per atom on average, and a compound carries its elements' errors in proportion.", "The states at the Fermi level are averaged over about 0.1 eV.", "The formation energy is relative to bcc Ba, fcc Pt, tetragonal In and diamond Ge.", "Our list of phases has no other structure of this formula, so none was compared."], "values": {"formation_energy_eV_per_atom": -0.726, "energy_above_hull_meV_per_atom": 0, "cohesive_energy_eV_per_atom": 4.0, "band_gap_eV": 0.0, "states_at_fermi_level_per_eV_per_atom": 0.42, "unenhanced_sommerfeld_coefficient_mJ_per_K2_per_mol_of_atoms": 0.98, "density_g_per_cm3": 8.43, "volume_Å3_per_atom": 25.01, "magnetic_order": "none", "formation_energy_with_spin_orbit_eV_per_atom": -0.717, "band_gap_with_spin_orbit_eV": 0.0, "states_at_fermi_level_with_spin_orbit_per_eV_per_atom": 0.42, "dimensions_of_bonding": 3, "is_polar": true, "nearest_neighbours_Å": {"Pt–Ge": 2.47, "Pt–In": 2.73, "Ba–Ge": 3.45}, "neighbours": {"Ba": "4 Ge at 3.45 Å, 4 Pt at 3.62 Å and 8 In (4 at 3.67 and 4 at 3.71 Å)", "Pt": "1 Ge at 2.47 Å, 4 In at 2.73 Å and 4 Ba at 3.62 Å", "In": "2 Pt at 2.73 Å, 2 Ge at 2.98 Å, 4 In at 3.31 Å and 4 Ba (2 at 3.67 and 2 at 3.71 Å) [distorted cuboctahedron]", "Ge": "1 Pt at 2.47 Å, 4 In at 2.98 Å and 4 Ba at 3.45 Å"}, "lowest_mixture_of_other_formulas": [{"formula": "BaIn4", "space_group": "I4/mmm", "share_of_atoms": 0.333, "formation_energy_eV_per_atom": -0.513, "structure_is_from": "the Materials Project"}, {"formula": "BaPtGe", "space_group": "P2_13", "share_of_atoms": 0.3, "formation_energy_eV_per_atom": -1.021, "structure_is_from": "the Materials Project"}, {"formula": "PtIn2", "space_group": "Fm-3m", "share_of_atoms": 0.2, "formation_energy_eV_per_atom": -0.608, "structure_is_from": "the Materials Project"}, {"formula": "BaPtGe3", "space_group": "I4mm", "share_of_atoms": 0.167, "formation_energy_eV_per_atom": -0.676, "structure_is_from": "the Materials Project"}], "energy_above_that_mixture_meV_per_atom": -15}, "structure": {"cell": {"a": 4.678, "c": 11.43}, "sites": [["Ba", "2a", 0, 0, 0], ["Pt", "2a", 0, 0, 0.3703], ["In", "4b", 0, 0.5, 0.2478], ["Ge", "2a", 0, 0, 0.5866]], "relaxed_in": "r²SCAN", "before_relaxation": {"source": "a guess, made by putting other elements into another crystal's structure, and relaxing or resizing it with learned potentials", "space_group": "I4mm", "cell": {"a": 4.701, "c": 11.243}, "sites": [["Ba", "2a", 0, 0, 0], ["Pt", "2a", 0, 0, 0.3722], ["In", "4b", 0, 0.5, 0.2489], ["Ge", "2a", 0, 0, 0.5899]]}}, "notes_on_the_results": {"notes": ["The relaxed crystal is itself among the listed phases, one built by analogy with a form of BaPdIn₂Ge.", "No moments survive from a start with parallel spins."]}, "run_times": {"relaxation_and_ground_state": ["The learned potential PET-MAD, first guess at the structure, which DFT may not use (5 atoms): 14 s on 4 vCPUs (Intel Xeon).", "r²SCAN single point, 4 runs (5 atoms): from 7 s (243 k-points, light settings) to 18 s (864 k-points) on 4 vCPUs (AMD EPYC), summing to 51 s.", "r²SCAN relaxation (5 atoms, 288 k-points, 5 steps): 19 s on 4 vCPUs (AMD EPYC).", "r²SCAN relaxation (5 atoms, 864 k-points, 5 steps): 16 s on 16 vCPUs (AMD EPYC).", "r²SCAN single point with band energies (5 atoms, 400 k-points, bands at 153 k-points): 44 s on 4 vCPUs (AMD EPYC).", "r²SCAN single point with density of states (5 atoms, 147 k-points, 1,176-point k-mesh for the density of states): 18 s on 4 vCPUs (AMD EPYC).", "r²SCAN+SOC single point with density of states (5 atoms, 147 k-points, 1,176-point k-mesh for the density of states): 22 s on 16 vCPUs (AMD EPYC).", "Together these used 20 vCPU-minutes."]}}